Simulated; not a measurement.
{"formula": "Lu3HgN", "space_group": "Pm-3m", "property": "optical response and colour of a metal", "method": {"name": "r²SCAN", "program": "dft", "known_error": "In our tests on 21 metals, its reflectance near 633 nm missed the measured one by 4 percentage points in the median, but by 19 to 28 in copper, TiN and AuAl₂, and in an earlier test by 38 in VN."}, "notes": ["The spectrum is that of independent particles, without local fields or spin–orbit coupling. The free electrons' damping isn't calculated, but taken as 0.1 eV. The transitions between bands are smeared by 0.1 eV, and their lifetimes, which would smooth peaks and dips, are left out.", "A reflectance is a flat surface's at normal incidence, and the colour is that of its mirror reflection in daylight. They and ε are means over polarisations. The film is free-standing and has that mean ε, and the sunlight is AM1.5G. The sphere is far smaller than the wavelength, and a value for a range is a mean over photon energy."], "caution": "Some of these results are doubtful; see the notes after them.", "values": {"unscreened_plasma_energy_of_free_electrons_eV": null, "lowest_plasmon_eV": null, "interband_onset_eV": null, "reflectance_percent": {"450 nm": 53, "550 nm": 49, "633 nm": 49, "650 nm": 47}, "permittivity_at_633_nm": {"ε1": 20, "ε2": 19}, "interband_ε2": {"0.5 eV": 22, "0.75 eV": 16, "1 eV": 13, "1.25 eV": 11, "1.5 eV": 10, "2 eV": 21, "3 eV": 12, "5 eV": 6.9}, "colour_CIELAB": {"L*": 76, "a*": 1, "b*": -2, "C*": 3}, "sunlight_absorbed_by_an_opaque_piece_percent": 55, "daylight_through_a_10_nm_film_percent": 21, "absorption_of_a_small_sphere_in_water_um2_per_um3": {"400 to 700 nm": 12, "700 to 1350 nm": 3.8}, "mean_interband_ε2_from_800_to_2500_nm": 14}, "structure": {"cell": {"a": 4.638}, "sites": [["Lu", "3c", 0, 0.5, 0.5], ["Hg", "1a", 0, 0, 0], ["N", "1b", 0.5, 0.5, 0.5]], "relaxed_in": "r²SCAN", "starting_structure": "a calculated one from the Alexandria database"}, "ground_state": {"method": "r²SCAN", "program": "dft", "energy_above_hull_meV_per_atom": 16, "magnetic_order": "none"}, "notes_on_the_results": {"notes": ["In this method it is a semimetal, whose few free carriers depend on how the Fermi level is smeared. Their plasma energy comes out about 0.4 eV, which is too rough to count as a value, and the plasmon gets none either.", "Up to 8 eV, the mean ε₂ of the transitions between bands has local peaks of 21 at 2.5 eV and 9.1 at 4.6 eV. It is already over 1 at 0.3 eV, the lowest energy that is looked at, so no onset is given.", "Between 0.5 and 5 eV, a small sphere of it in water absorbs with its most prominent peak at 3.80 eV, where its cross-section for each volume is 66 μm² per μm³ and ε is −1.8 + 5.7i. The sphere's plasmon needs ε₁ near −3.5 and a small ε₂.", "The remaining notes are on the crystal's structure and ground state.", "The crystal lies 16 meV per atom above another structure of this formula, one built by analogy with a form of La₃HgN, in space group I4/mcm.", "The ground state's bands, in r²SCAN, touch or overlap only slightly, and that functional can close a real gap."]}, "run_times": {"this_property": ["r²SCAN single point with independent-particle optics (5 atoms, 686 k-points, 97 bands, k·p interpolation between the k-points): 41 s on 4 vCPUs (Intel Xeon)."]}}